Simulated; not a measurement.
{"formula": "La5Ti4O15", "space_group": "P2_1/c", "property": "vacancy", "of": {"defect": "O vacancy", "charge": 0}, "method": {"name": "r²SCAN+U (U = 1.4 eV on Ti) supercell, relaxed in a fixed cell", "program": "dft", "known_error": ""}, "notes": ["Only the neutral defect was calculated, though in a crystal with a gap a charged one may cost less.", "An element's sites are numbered in the order in which the structure lists them.", "The remaining notes are on the crystal's structure and ground state.", "A real form can lie above another if it is made at high pressure or temperature. DFT can also misrank two forms, as r²SCAN puts rutile above anatase, and hcp Co above bcc.", "r²SCAN+U can choose the wrong magnetic order, or give one to a crystal that really has none.", "A U can give moments to a compound with one d electron that really has none, as it does the metal SrVO₃, and VO₂, whose ions really pair."], "structure": {"cell": {"a": 9.61, "b": 5.522, "c": 22.304, "beta": 90.04}, "sites": [["La", "4e", 0.071, 0.2466, 0.2897], ["La", "4e", 0.0865, 0.2469, 0.6089], ["La", "4e", 0.2501, 0.7402, 0.4975], ["La", "4e", 0.4045, 0.2453, 0.7172], ["La", "4e", 0.4182, 0.2458, 0.3918], ["Ti", "4e", 0.0825, 0.249, 0.4485], ["Ti", "4e", 0.2504, 0.7457, 0.342], ["Ti", "4e", 0.2532, 0.7461, 0.6581], ["Ti", "4e", 0.4177, 0.2484, 0.051], ["O", "2a", 0, 0, 0], ["O", "2b", 0.5, 0, 0], ["O", "2c", 0, 0, 0.5], ["O", "2d", 0.5, 0, 0.5], ["O", "4e", 0.0774, 0.7073, 0.8025], ["O", "4e", 0.0855, 0.7188, 0.1024], ["O", "4e", 0.1429, 0.5432, 0.4032], ["O", "4e", 0.1571, 0.0066, 0.197], ["O", "4e", 0.1785, 0.0094, 0.6994], ["O", "4e", 0.1828, 0.032, 0.3958], ["O", "4e", 0.2508, 0.2492, 0.4994], ["O", "4e", 0.3005, 0.0503, 0.8063], ["O", "4e", 0.3171, 0.5173, 0.5933], ["O", "4e", 0.3522, 0.0102, 0.6069], ["O", "4e", 0.369, 0.5329, 0.805], ["O", "4e", 0.4036, 0.7052, 0.4035], ["O", "4e", 0.4259, 0.6922, 0.696]], "relaxed_in": "r²SCAN+U (U = 1.4 eV on Ti)", "starting_structure": "a measured one from the Crystallography Open Database"}, "values": {"formation_energy_with_its_atom_put_in_its_element_eV": null, "element_as": null, "change_of_net_moment_muB": null}, "ground_state": {"method": "r²SCAN+U", "program": "dft", "energy_above_hull_meV_per_atom": 43, "magnetic_order": "ferromagnetic", "kind_of_order_is_decided_in_this_method": false}, "notes_on_the_results": {"notes": ["Its energy isn't settled. Of the 130 atoms over 5.1 Å away, it moves 27 by more than the 0.5 Å that is allowed. The largest such move is O's 0.80 Å, so the supercell may be too small for it, or the crystal unstable. The crystal itself has a lower form, into which the defect lets it relax. With the atom put back, the supercell of 192 atoms relaxes to 35 meV per atom under the crystal, or 6.63 eV in all. There O has moved furthest, by 0.87 Å, and to within 0.1 Å the space group is Pc. In a supercell of 192 atoms that repeats every 11.0 Å, the calculation gave 5.90 eV for the vacancy on O9, against O₂'s fitted energy. The vacancy is set against the supercell relaxed without it, which lies 6.63 eV under the undistorted crystal. The cell's net moment changed by +2.00 μB. A lone vacancy's energy in this crystal may be very different, so nothing here counts as a value. A learned potential (PET-OMat) finds the crystal itself ready to distort, as DFT does, so DFT started from the undistorted crystal. Other minima weren't looked for, and one may be lower.", "The remaining notes are on the crystal's structure and ground state.", "The crystal's relaxation began in space group P-3c1 with 48 atoms in the primitive cell, and didn't keep that symmetry.", "Another structure of this formula, one built by analogy with a form of BaLa₄Ti₄O₁₅, in space group P2_1/c too but with its atoms arranged differently, lies 37 meV per atom below the crystal."]}, "run_times": {"this_property": ["Choice of a supercell: 1 s on 16 vCPUs (AMD EPYC).", "The learned potential PET-OMat, relaxations of a supercell with a vacancy (191 atoms, 17 defect positions): 6.8 min on 16 vCPUs (Intel Xeon).", "r²SCAN+U relaxation in a fixed cell, 99 runs (4 k-points, spin-polarised): from 17 min (191 atoms, 28 steps) to 1.9 h (191 atoms, 26 steps) on 16 vCPUs, summing to 77 h.", "r²SCAN+U single point, 7 runs (spin-polarised): from 64 s (96 atoms, 8 k-points) to 32 min (192 atoms, 16 k-points) on 16 vCPUs, summing to 2.1 h.", "r²SCAN+U relaxation in a fixed cell, unconverged, 2 runs (191 atoms, 4 k-points, spin-polarised): 84 min (64 steps) and 2.0 h (61 steps) on 16 vCPUs (Intel Xeon).", "Together these used 1328 vCPU-hours.", "Its runs, timed or not, include those on the perfect crystal, but not any shared ones behind its element's energy."]}}